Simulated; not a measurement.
{"formula": "Sc11Nb3O24", "space_group": "P1", "property": "point defect", "of": {"defect": "interstitial H"}, "method": {"name": "HSE06 supercell at one k-point, with the atoms held where r²SCAN left them after a search in PBEsol, and corrected for its size", "program": "VASP 6.6.1, with our DFT code for the band gap and the permittivities, and pydefect 0.10.1 for the correction", "known_error": "Hydrogen's levels were 0.09 eV from measured ones on average in eight semiconductors, though in wide gaps it came out deep where a shallow state is also seen."}, "notes": ["Charges from +1 to −1 were calculated, in a supercell of 228 atoms whose images lie 9.3 Å apart. There, at one mean-value k-point, away from Γ, VASP relaxed eleven defect structures with PBEsol, and then, with r²SCAN, the best at each charge that the defect held. A relaxation stops, often at its first step in the second functional, once it is predicted to gain under 4 meV more in the first or 8 meV in the second, and that gain is counted. One that runs out of steps may have up to 50 meV left. The size correction (after Kumagai and Oba) uses a static permittivity of 24 to 32 by axis.", "Only its likeliest places were calculated, so a lower one may have been missed. Only the nearest neighbours are listed, so longer bonds may be left out.", "In such a compound of Nb, HSE06's gap may be too wide as well as too narrow, and the levels' depths err with it.", "The remaining notes are on the crystal's structure and ground state.", "In a wide-gap oxide of Ti, V, Nb, Ta, Mo or W, the gap in r²SCAN is typically 0 to 15% below the measured edge of absorption, by our tests."], "caution": "Some of these results are doubtful; see the notes after them.", "values": {"host_band_gap_eV": 4.52, "stable_charges": [1, -1], "transition_levels": [{"charges": "+1/-1", "above_valence_band_eV": 3.64, "below_conduction_band_eV": 0.88}]}, "structure": {"cell": {"a": 6.071, "b": 6.115, "c": 23.563, "alpha": 92.93, "beta": 92.93, "gamma": 99.26}, "sites": [["Sc", "1a", 0, 0, 0], ["Sc", "1a", 0.0055, 0.8263, 0.1546], ["Sc", "1a", 0.0232, 0.6618, 0.3032], ["Sc", "1a", 0.0427, 0.3941, 0.5692], ["Sc", "1a", 0.0479, 0.1536, 0.8674], ["Sc", "1a", 0.2276, 0.7498, 0.687], ["Sc", "1a", 0.234, 0.5146, 0.9823], ["Sc", "1a", 0.2733, 0.8998, 0.5533], ["Sc", "1a", 0.2733, 0.4138, 0.1175], ["Sc", "1a", 0.3013, 0.6387, 0.8267], ["Sc", "1a", 0.477, 0.0064, 0.9364], ["Sc", "1a", 0.4869, 0.7766, 0.2312], ["Sc", "1a", 0.5118, 0.5088, 0.4986], ["Sc", "1a", 0.5145, 0.1569, 0.8043], ["Sc", "1a", 0.5517, 0.6571, 0.3664], ["Sc", "1a", 0.7315, 0.2608, 0.1857], ["Sc", "1a", 0.7381, 0.0229, 0.4815], ["Sc", "1a", 0.7719, 0.4114, 0.0548], ["Sc", "1a", 0.8048, 0.1451, 0.326], ["Sc", "1a", 0.8108, 0.91, 0.6149], ["Sc", "1a", 0.9805, 0.5099, 0.4354], ["Sc", "1a", 0.9827, 0.2716, 0.7312], ["Nb", "1a", 0.2561, 0.2452, 0.2491], ["Nb", "1a", 0.2724, 0.0849, 0.404], ["Nb", "1a", 0.5113, 0.3189, 0.6517], ["Nb", "1a", 0.5437, 0.8928, 0.0755], ["Nb", "1a", 0.7535, 0.7491, 0.7492], ["Nb", "1a", 0.7675, 0.5817, 0.9041], ["O", "1a", 0.0245, 0.6197, 0.7584], ["O", "1a", 0.0499, 0.5076, 0.8791], ["O", "1a", 0.0536, 0.7042, 0.608], ["O", "1a", 0.0845, 0.3039, 0.0453], ["O", "1a", 0.1282, 0.1694, 0.172], ["O", "1a", 0.1532, 0.1177, 0.3217], ["O", "1a", 0.1628, 0.7614, 0.3865], ["O", "1a", 0.1593, 0.8335, 0.2342], ["O", "1a", 0.1938, 0.6028, 0.5061], ["O", "1a", 0.2252, 0.2024, 0.946], ["O", "1a", 0.2327, 0.407, 0.6796], ["O", "1a", 0.2357, 0.3003, 0.7982], ["O", "1a", 0.2945, 0.865, 0.0103], ["O", "1a", 0.2966, 0.9541, 0.8564], ["O", "1a", 0.3054, 0.7625, 0.1238], ["O", "1a", 0.3386, 0.536, 0.2941], ["O", "1a", 0.3734, 0.4078, 0.4135], ["O", "1a", 0.388, 0.0683, 0.4811], ["O", "1a", 0.4028, 0.0089, 0.6422], ["O", "1a", 0.4027, 0.3687, 0.5769], ["O", "1a", 0.4438, 0.8414, 0.7572], ["O", "1a", 0.4663, 0.6496, 0.9218], ["O", "1a", 0.4731, 0.4564, 0.1962], ["O", "1a", 0.4883, 0.555, 0.0481], ["O", "1a", 0.5304, 0.1952, 0.1043], ["O", "1a", 0.5327, 0.1291, 0.2585], ["O", "1a", 0.5559, 0.0115, 0.3788], ["O", "1a", 0.5919, 0.8156, 0.5481], ["O", "1a", 0.6299, 0.6677, 0.6707], ["O", "1a", 0.6456, 0.3273, 0.7331], ["O", "1a", 0.6525, 0.6142, 0.822], ["O", "1a", 0.6539, 0.2591, 0.8876], ["O", "1a", 0.6823, 0.0989, 0.0081], ["O", "1a", 0.6976, 0.9175, 0.1693], ["O", "1a", 0.7291, 0.71, 0.446], ["O", "1a", 0.7413, 0.8057, 0.296], ["O", "1a", 0.791, 0.3635, 0.505], ["O", "1a", 0.8019, 0.4606, 0.3561], ["O", "1a", 0.8102, 0.2613, 0.632], ["O", "1a", 0.8316, 0.0376, 0.7946], ["O", "1a", 0.852, 0.8461, 0.0719], ["O", "1a", 0.8632, 0.9067, 0.9145], ["O", "1a", 0.8897, 0.568, 0.9808], ["O", "1a", 0.9134, 0.488, 0.1365], ["O", "1a", 0.9455, 0.3479, 0.2563], ["O", "1a", 0.9725, 0.1528, 0.421], ["O", "1a", 0.9734, 0.9499, 0.6994], ["O", "1a", 0.998, 0.0534, 0.5482]], "relaxed_in": "r²SCAN", "starting_structure": "a calculated one from the Materials Project"}, "ground_state": {"method": "r²SCAN", "program": "our DFT code", "energy_above_hull_meV_per_atom": 12, "magnetic_order": "none"}, "notes_on_the_results": {"notes": ["VASP then ran HSE06 on four of the defect's structures and on the perfect cell, with the atoms held. Those are the states that were stable in r²SCAN or might become so, and the hybrid hasn't tested any other charge. The valence-band top is the perfect cell's highest level, moved by r²SCAN's step from its k-point to the true top, and the gap of 4.5 eV is HSE06's by our DFT code.", "As the Fermi level rises through the gap, the defect's charge goes from +1 to −1. (+1/−1) lies 3.64 eV above the valence-band top and 0.88 eV below the conduction-band bottom. It takes more than one electron at once (negative U), and there the charge 0 lies 0.13 eV higher.", "Counting from the valence-band top, the study from r²SCAN's energies, in the same gap, has (+1/−1) at 3.48 eV.", "At a charge of +1, it has 1 O at 0.98 Å. At a charge of −1, it has 1 Nb at 1.86 Å, 3 O at 2.18 to 2.26 Å and 2 Sc at 2.21 to 2.28 Å.", "Another form of this crystal is 4 meV per atom lower, so this one may be unstable to a distortion that this supercell can't hold."]}, "run_times": {"this_property": ["Our DFT code, r²SCAN single point (76 atoms, 16 k-points): 23 s on 16 vCPUs (AMD EPYC).", "Our DFT code, HSE06 single point with band energies (76 atoms, 9 k-points, bands at 4 k-points): 12 min on 32 vCPUs (AMD EPYC).", "Our DFT code, r²SCAN single point with band energies (76 atoms, 30 k-points, bands at 4 k-points): 50 s on 16 vCPUs (AMD EPYC).", "Our DFT code, r²SCAN DFPT Γ-point phonons, permittivity and Born charges with their ground state (76 atoms, 16 k-points, further k-points of its own for the field's response): 90 min on 16 vCPUs (AMD EPYC).", "pydefect, finite-size charge corrections, 19 runs: 3 to 6 s each on 4 vCPUs, summing to 82 s.", "Its runs, timed or not, include those on the perfect crystal, and the semilocal search for the defect's structures."]}}